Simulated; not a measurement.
{"formula": "Ba2CaPd4In3", "space_group": "P-4m2", "property": "relaxed structure and formation energy", "method": {"name": "r²SCAN", "program": "dft", "known_error": "On alloys and other crystals with few anions or none in our tests, it missed measured formation enthalpies by 0.05 eV per atom and volumes by 1.5% on average. Its competing phases and elements may have used any of our builds. Put on one zero, their energies agreed within 0.13 meV per atom in nine of ten, but about one magnetic run in fifty ended in another state."}, "notes": ["A learned potential took the relaxation's first steps, and DFT finished it. No distortion of lower symmetry was looked for, except any that an order of spins or orbitals brings, so the crystal may be unstable against one.", "The hull is built from a list of measured and predicted phases of these elements, in the same method. Most of those were relaxed by a learned potential and then loosely by DFT, which in a few left the potential's cell as it was.", "In our tests the cohesive energies of 22 transition metals missed by 0.4 eV per atom on average, and a compound carries its elements' errors in proportion.", "The states at the Fermi level are averaged over about 0.1 eV.", "A label such as Pd1 counts that element's sites, in the structure's order.", "Our list of phases has no other structure of this formula, so none was compared."], "values": {"formation_energy_eV_per_atom": -0.679, "energy_above_hull_meV_per_atom": 39, "cohesive_energy_eV_per_atom": 3.65, "band_gap_eV": 0.0, "states_at_fermi_level_per_eV_per_atom": 0.61, "unenhanced_sommerfeld_coefficient_mJ_per_K2_per_mol_of_atoms": 1.45, "density_g_per_cm3": 7.02, "volume_Å3_per_atom": 25.65, "magnetic_order": "none", "dimensions_of_bonding": 3, "is_polar": false, "nearest_neighbours_Å": {"Pd–In": 2.7, "Ca–Pd": 2.87, "Ba–Pd": 3.51}, "neighbours": {"Ba": "8 Pd (4 at 3.51 and 4 at 3.68 Å), 7 In (4 at 3.63, 1 at 3.81 and 2 at 3.86 Å) and 2 Ca at 3.86 Å", "Ca": "4 Pd at 2.87 Å, 4 In at 3.39 Å and 4 Ba at 3.86 Å [distorted cuboctahedron]", "Pd1 and Pd2": "4 In at 2.70 Å, 4 Pd at 3.39 Å and 4 Ba at 3.51 Å", "Pd3": "3 In (1 at 2.76 and 2 at 2.87 Å), 2 Ca at 2.87 Å and 4 Ba at 3.68 Å", "In1": "4 Pd at 2.87 Å, 4 Ca at 3.39 Å and 4 Ba at 3.86 Å [distorted cuboctahedron]", "In2": "5 Pd (4 at 2.70 and 1 at 2.76 Å) and 5 Ba (4 at 3.63 and 1 at 3.81 Å)"}, "lowest_mixture_of_other_formulas": [{"formula": "BaPd2In", "space_group": "Pmmn", "share_of_atoms": 0.4, "formation_energy_eV_per_atom": -0.701, "structure_is_from": "OQMD"}, {"formula": "BaPdIn", "space_group": "C2/m", "share_of_atoms": 0.3, "formation_energy_eV_per_atom": -0.687, "structure_is_from": "Alexandria"}, {"formula": "CaPdIn", "space_group": "Pnma", "share_of_atoms": 0.3, "formation_energy_eV_per_atom": -0.771, "structure_is_from": "the Materials Project"}], "energy_above_that_mixture_meV_per_atom": 39}, "structure": {"cell": {"a": 4.792, "c": 11.169}, "sites": [["Ba", "2g", 0, 0.5, 0.2707], ["Ca", "1a", 0, 0, 0], ["Pd", "1c", 0.5, 0.5, 0.5], ["Pd", "1d", 0, 0, 0.5], ["Pd", "2g", 0, 0.5, 0.8583], ["In", "1b", 0.5, 0.5, 0], ["In", "2g", 0, 0.5, 0.6116]], "relaxed_in": "r²SCAN", "before_relaxation": {"source": "a calculated one from the Alexandria database", "space_group": "P-4m2", "cell": {"a": 4.846, "c": 11.188}, "sites": [["Ba", "2g", 0, 0.5, 0.2716], ["Ca", "1a", 0, 0, 0], ["Pd", "1c", 0.5, 0.5, 0.5], ["Pd", "1d", 0, 0, 0.5], ["Pd", "2g", 0, 0.5, 0.8599], ["In", "1b", 0.5, 0.5, 0], ["In", "2g", 0, 0.5, 0.6136]]}}, "notes_on_the_results": {"notes": ["The formation energy is relative to bcc Ba, fcc Ca, fcc Pd (ferromagnetic in r²SCAN, unlike the real metal; the moments lower that metal by about 10 meV per Pd atom) and tetragonal In.", "No lower state came from starting with parallel spins."]}, "run_times": {"relaxation_and_ground_state": ["The learned potential PET-MAD, first guess at the structure, which DFT may not use (10 atoms): 13 s on 4 vCPUs (AMD EPYC).", "r²SCAN single point, 5 runs (10 atoms): from 10 s (128 k-points, light settings) to 32 s (384 k-points) on 4 vCPUs (AMD EPYC), summing to 1.9 min.", "r²SCAN relaxation (10 atoms, 144 k-points, 5 steps): 13 s on 16 vCPUs (AMD EPYC).", "r²SCAN single point with band energies (10 atoms, 192 k-points, bands at 101 k-points): 16 s on 16 vCPUs (AMD EPYC).", "Together these used 16 vCPU-minutes."]}}